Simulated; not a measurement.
{"formula": "SrPt4Bi12", "space_group": "Im-3", "property": "optical response and colour of a metal", "method": {"name": "r²SCAN+rVV10", "program": "dft", "known_error": "In our tests on 21 metals, its reflectance near 633 nm missed the measured one by 4 percentage points in the median, but by 19 to 28 in copper, TiN and AuAl₂, and in an earlier test by 38 in VN."}, "notes": ["The spectrum is that of independent particles, without local fields or spin–orbit coupling. The free electrons' damping isn't calculated, but taken as 0.1 eV. The transitions between bands are smeared by 0.1 eV, and their lifetimes, which would smooth peaks and dips, are left out.", "A reflectance is a flat surface's at normal incidence, and the colour is that of its mirror reflection in daylight. They and ε are means over polarisations. The film is free-standing and has that mean ε, and the sunlight is AM1.5G. The sphere is far smaller than the wavelength, and a value for a range is a mean over photon energy.", "The lowest plasmon is taken as the first energy at which ε₁ rises through zero with an ε₂ under 2, or under 5 if that zero is sharp. The strongest peak of energy loss can lie far higher. Over 8 eV ε₁ often grazes zero, so the plasmon can be many eV wide, and another zero could have counted. Its energy hasn't been tested against measurement."], "values": {"unscreened_plasma_energy_of_free_electrons_eV": 3.62, "lowest_plasmon_eV": 12.67, "interband_onset_eV": null, "reflectance_percent": {"450 nm": 56, "550 nm": 61, "633 nm": 62, "650 nm": 62}, "permittivity_at_633_nm": {"ε1": -6.4, "ε2": 24}, "interband_ε2": {"0.5 eV": 99, "0.75 eV": 47, "1 eV": 31, "1.25 eV": 35, "1.5 eV": 35, "2 eV": 23, "3 eV": 13, "5 eV": 6.2}, "plasmonic_quality_−ε1/ε2_at_633_nm": 0.27, "colour_CIELAB": {"L*": 82, "a*": -1, "b*": 3, "C*": 3}, "sunlight_absorbed_by_an_opaque_piece_percent": 36, "daylight_through_a_10_nm_film_percent": 20, "absorption_of_a_small_sphere_in_water_um2_per_um3": {"400 to 700 nm": 15, "700 to 1350 nm": 4.3}, "mean_interband_ε2_from_800_to_2500_nm": 44}, "structure": {"cell": {"a": 9.931}, "sites": [["Sr", "2a", 0, 0, 0], ["Pt", "8c", 0.25, 0.25, 0.25], ["Bi", "24g", 0, 0.1586, 0.3382]], "relaxed_in": "r²SCAN+rVV10", "starting_structure": "a calculated one from the Alexandria database"}, "ground_state": {"method": "r²SCAN+rVV10", "program": "dft", "energy_above_hull_meV_per_atom": 45, "magnetic_order": "none"}, "notes_on_the_results": {"notes": ["The mean ε₁ first rises through zero at 1.15 eV, but with an ε₂ of 31 that is too damped to count as a plasmon. The lowest zero that is sharp, or has little loss, is the plasmon at 12.67 eV.", "The mean ε₂ of the transitions between bands is already over 1 at 0.3 eV, the lowest energy that is looked at, so no onset is given. A clear window, in which it stays under 1 just above the plasmon, is looked for only where the plasmon lies under 5 eV.", "Between 0.5 and 5 eV, a small sphere of it in water absorbs with its most prominent peak at 3.16 eV, where its cross-section for each volume is 31 μm² per μm³ and ε is −3.3 + 11i. By 5 eV that cross-section has risen further, to 85. The sphere's plasmon needs ε₁ near −3.5 and a small ε₂."]}, "run_times": {"this_property": ["r²SCAN+rVV10 single point with independent-particle optics (17 atoms, 5×5×5 k-mesh, 291 bands, k·p interpolation between the k-points): 2.8 min on 4 vCPUs (AMD EPYC)."]}}